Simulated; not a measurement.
{"formula": "C10H28Co2N2O18", "space_group": "P-1", "property": "electric field gradients and quadrupole couplings", "method": {"name": "r²SCAN+U+rVV10 (U = 2.3 eV on Co)", "program": "dft", "known_error": "In our tests on 74 crystals, none a known magnet or with a U, 83 quadrupole couplings lay typically 10% from the measured ones, but small ones can be far off, and in four salts with nearly degenerate d orbitals Fe's Mössbauer splittings were mostly 1.6 to 3 times too large."}, "notes": ["The gradients are for atoms at rest. Vzz is the tensor's principal value of largest size. A coupling is the size of eQVzz/h, for the isotope's tabulated quadrupole moment Q (Stone, IAEA, INDC(NDS)-0833, 2021). A site's number counts its element's sites in the structure's order.", "The gradients are those of the magnetic state, whose order, uneven filling of the orbitals or slight distortion can give a site a gradient or an asymmetry that the structure's symmetry forbids. Where it makes a site's atoms differ, the largest is given. An NQR line leaves out the hyperfine field of that order, which would split it.", "Our tests had no ²H, and no ¹⁴N in a molecule. Where water or a CH₃, NH₃ or NH₄ group turns, a measured coupling is an average, and can be far smaller.", "The remaining notes are on the crystal's structure and ground state.", "In our tests on oxides, the gap in r²SCAN with a U missed measured ones by 0.5 eV on average, and was about as often too wide as too narrow.", "r²SCAN+U+rVV10 can choose the wrong magnetic order, or give one to a crystal that really has none."], "caution": "Some of these results are doubtful; see the notes after them.", "values": {"sites": {"N": {"Vzz_1e21_V_per_m2": 4.0, "asymmetry": 0.06, "isotope": "14N", "quadrupole_coupling_size_MHz": 1.98, "highest_NQR_line_MHz": 1.51}, "H1": {"Vzz_1e21_V_per_m2": 2.59, "asymmetry": 0.08, "isotope": "2H", "quadrupole_coupling_size_MHz": 0.179, "highest_NQR_line_MHz": 0.138}, "H2": {"Vzz_1e21_V_per_m2": 2.62, "asymmetry": 0.09, "isotope": "2H", "quadrupole_coupling_size_MHz": 0.181, "highest_NQR_line_MHz": 0.14}, "H3": {"Vzz_1e21_V_per_m2": 3.17, "asymmetry": 0.11, "isotope": "2H", "quadrupole_coupling_size_MHz": 0.219, "highest_NQR_line_MHz": 0.17}, "H4": {"Vzz_1e21_V_per_m2": 2.65, "asymmetry": 0.11, "isotope": "2H", "quadrupole_coupling_size_MHz": 0.183, "highest_NQR_line_MHz": 0.142}, "H5": {"Vzz_1e21_V_per_m2": 2.63, "asymmetry": 0.1, "isotope": "2H", "quadrupole_coupling_size_MHz": 0.182, "highest_NQR_line_MHz": 0.141}, "H6": {"Vzz_1e21_V_per_m2": 2.66, "asymmetry": 0.09, "isotope": "2H", "quadrupole_coupling_size_MHz": 0.184, "highest_NQR_line_MHz": 0.142}, "H7": {"Vzz_1e21_V_per_m2": 2.61, "asymmetry": 0.04, "isotope": "2H", "quadrupole_coupling_size_MHz": 0.18, "highest_NQR_line_MHz": 0.137}, "H8": {"Vzz_1e21_V_per_m2": 2.92, "asymmetry": 0.09, "isotope": "2H", "quadrupole_coupling_size_MHz": 0.202, "highest_NQR_line_MHz": 0.156}, "H9": {"Vzz_1e21_V_per_m2": 3.29, "asymmetry": 0.13, "isotope": "2H", "quadrupole_coupling_size_MHz": 0.227, "highest_NQR_line_MHz": 0.178}, "H10": {"Vzz_1e21_V_per_m2": 3.91, "asymmetry": 0.11, "isotope": "2H", "quadrupole_coupling_size_MHz": 0.27, "highest_NQR_line_MHz": 0.21}, "H11": {"Vzz_1e21_V_per_m2": 3.67, "asymmetry": 0.14, "isotope": "2H", "quadrupole_coupling_size_MHz": 0.253, "highest_NQR_line_MHz": 0.199}, "H12": {"Vzz_1e21_V_per_m2": 3.12, "asymmetry": 0.13, "isotope": "2H", "quadrupole_coupling_size_MHz": 0.215, "highest_NQR_line_MHz": 0.168}, "H13": {"Vzz_1e21_V_per_m2": 3.54, "asymmetry": 0.14, "isotope": "2H", "quadrupole_coupling_size_MHz": 0.244, "highest_NQR_line_MHz": 0.192}, "H14": {"Vzz_1e21_V_per_m2": 2.99, "asymmetry": 0.16, "isotope": "2H", "quadrupole_coupling_size_MHz": 0.207, "highest_NQR_line_MHz": 0.164}, "Co": {"Vzz_1e21_V_per_m2": -12.2, "asymmetry": 0.52, "Vzz_axis": "at 71° to its shortest bond (to O)", "isotope": "59Co", "quadrupole_coupling_size_MHz": 124, "highest_NQR_line_MHz": 25.7}, "C1": {"Vzz_1e21_V_per_m2": 3.78, "asymmetry": 0.45}, "C2": {"Vzz_1e21_V_per_m2": 3.93, "asymmetry": 0.33}, "C3": {"Vzz_1e21_V_per_m2": 3.65, "asymmetry": 0.22}, "C4": {"Vzz_1e21_V_per_m2": 4.07, "asymmetry": 0.22}, "C5": {"Vzz_1e21_V_per_m2": 3.59, "asymmetry": 0.16}, "O1": {"Vzz_1e21_V_per_m2": -10.6, "asymmetry": 0.85, "isotope": "17O", "quadrupole_coupling_size_MHz": 6.54, "highest_NQR_line_MHz": 1.77}, "O2": {"Vzz_1e21_V_per_m2": -10.9, "asymmetry": 0.87, "isotope": "17O", "quadrupole_coupling_size_MHz": 6.72, "highest_NQR_line_MHz": 1.82}, "O3": {"Vzz_1e21_V_per_m2": 29.2, "asymmetry": 0.19, "isotope": "17O", "quadrupole_coupling_size_MHz": 18.1, "highest_NQR_line_MHz": 5.38}, "O4": {"Vzz_1e21_V_per_m2": -14.2, "asymmetry": 0.36, "isotope": "17O", "quadrupole_coupling_size_MHz": 8.78, "highest_NQR_line_MHz": 2.57}, "O5": {"Vzz_1e21_V_per_m2": -12.3, "asymmetry": 0.81, "isotope": "17O", "quadrupole_coupling_size_MHz": 7.62, "highest_NQR_line_MHz": 2.08}, "O6": {"Vzz_1e21_V_per_m2": -14.0, "asymmetry": 0.77, "isotope": "17O", "quadrupole_coupling_size_MHz": 8.66, "highest_NQR_line_MHz": 2.38}, "O7": {"Vzz_1e21_V_per_m2": -13.4, "asymmetry": 0.7, "isotope": "17O", "quadrupole_coupling_size_MHz": 8.29, "highest_NQR_line_MHz": 2.3}, "O8": {"Vzz_1e21_V_per_m2": -12.2, "asymmetry": 0.62, "isotope": "17O", "quadrupole_coupling_size_MHz": 7.54, "highest_NQR_line_MHz": 2.12}, "O9": {"Vzz_1e21_V_per_m2": -10.8, "asymmetry": 0.83, "isotope": "17O", "quadrupole_coupling_size_MHz": 6.66, "highest_NQR_line_MHz": 1.81}}}, "structure": {"cell": {"a": 7.059, "b": 8.263, "c": 8.633, "alpha": 88.79, "beta": 94.66, "gamma": 108.99}, "sites": [["N", "2i", 0.05, 0.1906, 0.1373], ["H", "2i", 0.0414, 0.0126, 0.708], ["H", "2i", 0.0381, 0.1628, 0.8995], ["H", "2i", 0.077, 0.3936, 0.6273], ["H", "2i", 0.1415, 0.4438, 0.2147], ["H", "2i", 0.1555, 0.4193, 0.0145], ["H", "2i", 0.2246, 0.067, 0.273], ["H", "2i", 0.2285, 0.0957, 0.0038], ["H", "2i", 0.2491, 0.4245, 0.7621], ["H", "2i", 0.2674, 0.8021, 0.0589], ["H", "2i", 0.2949, 0.6929, 0.3863], ["H", "2i", 0.3711, 0.0306, 0.581], ["H", "2i", 0.4078, 0.7137, 0.1505], ["H", "2i", 0.4937, 0.6913, 0.4731], ["H", "2i", 0.5042, 0.0366, 0.7366], ["Co", "2i", 0.2544, 0.7158, 0.6927], ["C", "2i", 0.0722, 0.0914, -0.0006], ["C", "2i", 0.0902, 0.1012, 0.2842], ["C", "2i", 0.1146, 0.2027, 0.4336], ["C", "2i", 0.1891, 0.3729, 0.1294], ["C", "2i", 0.4144, 0.4055, 0.1589], ["O", "2i", 0.0053, 0.7159, 0.5466], ["O", "2i", 0.1264, 0.4536, 0.7276], ["O", "2i", 0.1467, 0.805, 0.8745], ["O", "2i", 0.2463, 0.1909, 0.5347], ["O", "2i", 0.337, 0.7976, 0.1615], ["O", "2i", 0.3479, 0.6467, 0.478], ["O", "2i", 0.4304, 0.9612, 0.6488], ["O", "2i", 0.4802, 0.2819, 0.1752], ["O", "2i", 0.4813, 0.4387, 0.833]], "relaxed_in": "r²SCAN+U+rVV10 (U = 2.3 eV on Co)", "starting_structure": "a measured one from the Crystallography Open Database"}, "ground_state": {"method": "r²SCAN+U+rVV10", "program": "dft", "energy_above_hull_meV_per_atom": 164, "magnetic_order": "antiferromagnetic", "kind_of_order_is_decided_in_this_method": false}, "notes_on_the_results": {"notes": ["By Löwdin's projections, Co's d orbitals hold 7.22 electrons, and dxy + dx²−y² − (dxz + dyz)/2 − dz² is −0.49, with z along the axis of Vzz. These counts move charge from anions to cations, so they compare only between sites with like neighbours, and to about 0.03 electron. A positive imbalance makes Vzz more positive, but uneven p orbitals, which aren't counted, often outweigh it.", "Where the asymmetry is near 1, Vzz's sign and axis say little.", "The remaining notes are on the crystal's structure and ground state.", "The lowest calculated mixture of competing phases rests on the fitted energy of Co, with which that metal's compounds are usually off by 0.1 eV for each of its atoms, and seldom by over 0.3. Alloys and other metal-rich compounds of Co are left out in r²SCAN+U+rVV10, and one of them might lower the mixture.", "The magnetic order is undecided, since the lowest states are too close to rank with confidence.", "The electrons with a U may settle in several states, and this is the lowest that a search found in this cell."]}, "run_times": {"this_property": ["r²SCAN+U+rVV10 single point with electric field gradients (60 atoms, 90 k-points, spin-polarised): 3.3 min on 16 vCPUs (AMD EPYC).", "r²SCAN+U+rVV10 single point (60 atoms, 90 k-points, spin-polarised): 3.9 min on 16 vCPUs (AMD EPYC).", "Together these used 1.9 vCPU-hours."]}}